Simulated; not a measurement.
{"formula": "Sc2HfNiIr2Al3", "space_group": "Amm2", "property": "orbital make-up of the electronic states", "method": {"name": "r²SCAN, with Löwdin's projections of the states", "program": "our DFT code", "known_error": "In our tests on 61 crystals, our DFT code and VASP agreed within 0.05 eV on a centre and 1 point on a share nine times in ten, but another choice of orbitals often changes a share by 10 to 60% of itself, and typically moves a centre by 0.1 eV, or by 0.3 for an early metal's d and 0.7 for a metal's p."}, "notes": ["Our DFT code projects the states on free atoms' orbitals, made orthogonal by Löwdin's method, and our own script averages over energy, so counts and shares are approximate.", "A shell's centre is the mean energy of the middle 80% of its filled states, over all its element's atoms, and its marks are the means around their 10% and 90% points. Its count includes its share of the bonds, so a formally empty shell has one too.", "Energies are from the Fermi level, and states are counted down to −12 eV, or −17 for Sc 3d, Hf 5d and Al 3p. A shell may have gaps between its marks, so its centre is a mean and needn't be a level. Weight in a distant band can pull a mark far out, and the centre too.", "Densities of states are of both spins, and are converged to about 5%, except beside narrow peaks and in dips. Those at the Fermi level are averaged over about 0.1 eV, so beside a steep edge they take in its tail.", "The rest of the states lies in shells that aren't named, such as most elements' outer s, or in no orbital, as between the atoms. Most metals' empty p shells aren't projected on, so their neighbours' counts and shares take in part of that weight.", "The d shell of Sc is wide enough to take in part of the neighbours' states, so its weight in the filled states and at the Fermi level can be too high.", "These states are calculated without spin–orbit coupling, which would split Hf 5d and Ir 5d."], "values": {"filled_shells": {"Sc 3d": {"electrons_per_atom": 1.8, "centre_eV": -2.42, "lower_mark_eV": -5.0, "upper_mark_eV": -0.3}, "Hf 5d": {"electrons_per_atom": 3.0, "centre_eV": -3.02, "lower_mark_eV": -5.5, "upper_mark_eV": -0.4}, "Ni 3d": {"electrons_per_atom": 8.9, "centre_eV": -2.26, "lower_mark_eV": -3.4, "upper_mark_eV": -1.3}, "Ir 5d": {"electrons_per_atom": 8.1, "centre_eV": -3.07, "lower_mark_eV": -4.4, "upper_mark_eV": -1.6}, "Al 3p": {"electrons_per_atom": 2.4, "centre_eV": -3.25, "lower_mark_eV": -6.5, "upper_mark_eV": -0.5}}, "states_at_the_fermi_level_per_eV_per_atom": 0.6, "mean_states_per_eV_per_atom_in_ranges_from_the_fermi_level": {"−1.5 to 0 eV": 0.53, "−0.3 to 0 eV": 0.62, "0 to 0.3 eV": 0.62, "0 to 1.5 eV": 0.44}, "shares_at_the_fermi_level_percent": {"Al 3p": 27, "Sc 3d": 26, "Ir 5d": 14, "Hf 5d": 13, "Ni 3d": 8, "the rest": 13}, "states_at_the_fermi_level_per_eV_per_atom_of_its_element": {"Sc 3d": 0.68, "Hf 5d": 0.7, "Ni 3d": 0.43, "Ir 5d": 0.38, "Al 3p": 0.48}}, "structure": {"cell": {"a": 3.544, "b": 11.952, "c": 7.014}, "sites": [["Sc", "4d", 0, 0.2036, 0], ["Hf", "2a", 0, 0, 0.3931], ["Ni", "2a", 0, 0, 0.7897], ["Ir", "4e", 0.5, 0.1627, 0.2978], ["Al", "2b", 0.5, 0, 0.0373], ["Al", "4e", 0.5, 0.124, 0.6758]], "relaxed_in": "r²SCAN", "starting_structure": "a calculated one from the Open Quantum Materials Database"}, "ground_state": {"method": "r²SCAN", "program": "our DFT code", "energy_above_hull_meV_per_atom": 60, "magnetic_order": "none"}, "notes_on_the_results": {"notes": ["Within 1.5 eV of the Fermi level the density of states, per eV and atom and averaged over about 0.1 eV, is highest (0.66) at −0.90 eV. Within 1.5 eV of the Fermi level it is lowest (0.30) at +0.95 eV."]}, "run_times": {"this_property": ["Our DFT code, r²SCAN single point with density of states (9 atoms, 360 k-points, 2,299-point k-mesh for the density of states): 39 s on 16 vCPUs (AMD EPYC)."]}}